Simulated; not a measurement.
{"formula": "ErSi", "space_group": "Cmcm", "property": "vacancy", "of": {"defect": "Er vacancy", "charge": 0}, "method": {"name": "r²SCAN supercell, relaxed in a fixed cell", "program": "our DFT code", "known_error": "In 25 pure metals the vacancy's energy was 0.3 eV from the measured one on average and up to 1.1 eV off; no alloy or metallic compound was checked, and of magnetic compounds only two oxides, whose O vacancies were 0.3 and 0.9 eV too high."}, "notes": ["It is in a supercell of 48 atoms that repeats every 10.4 Å.", "Its cell was run without spin, so no moment was looked for.", "The 4f electrons of Er are held in the core, so their moments are left out, and their number can't change beside a vacancy.", "In the compound the chemical potential of Er is at most its element's, and wherever it is lower, the vacancy costs less by as much.", "The remaining notes are on the crystal's structure and ground state.", "Er is calculated as trivalent, with its 4f electrons held in the core, so their moment and levels are left out. Its PAW file is pslibrary's, regenerated with an added f projector that was set by agreement with VASP."], "values": {"formation_energy_with_its_atom_put_in_its_element_eV": 3.44, "the_same_with_no_atom_moved_eV": 3.56, "element_as": "hcp Er (space group P6_3/mmc, with weak ferromagnetic 5d moments in r²SCAN; another order or stacking of that metal may lie slightly lower)", "change_of_net_moment_without_4f_moments_muB": null}, "structure": {"cell": {"a": 4.221, "b": 10.402, "c": 3.795}, "sites": [["Er", "4c", 0, 0.1403, 0.25], ["Si", "4c", 0, 0.423, 0.25]], "relaxed_in": "r²SCAN", "starting_structure": "a measured one from the Crystallography Open Database"}, "ground_state": {"method": "r²SCAN", "program": "our DFT code", "energy_above_hull_meV_per_atom": 0, "magnetic_order_without_4f_moments": "none"}, "notes_on_the_results": {"notes": ["Relaxing moves the nearest atoms: 7 Si by between 0.03 Å inwards and 0.10 Å outwards; 2 Er by 0.06 Å inwards.", "A learned potential (PET-OMat) gave DFT its first guess, and found no other low minimum by pushing the atoms around this vacancy.", "The remaining notes are on the crystal's structure and ground state.", "In r²SCAN the crystal came out without moments, but a metal with much Er can have a lower state with weak 5d moments, as the element has. The crystal's height above the hull, if any, would then be slightly too high."]}, "run_times": {"this_property": ["The learned potential PET-OMat, relaxations of a supercell with a vacancy (47 atoms, 1 defect position): 36 s on 16 vCPUs (AMD EPYC).", "Our DFT code, r²SCAN relaxation in a fixed cell, 2 runs (3×3×3 k-mesh): 40 s (47 atoms, 5 steps) and 77 s (48 atoms, 4 steps) on 16 vCPUs (Intel Xeon).", "Our DFT code, r²SCAN single point, 2 runs (4 atoms): 11 s (324 k-points) and 28 s (1,728 k-points) on 4 vCPUs (Intel Xeon).", "Our DFT code, r²SCAN single point, 2 runs (47 atoms): 34 s (3×3×3 k-mesh) and 1.9 min (144 k-points) on 16 vCPUs (Intel Xeon).", "Together these used 83 vCPU-minutes.", "Its runs, timed or not, include those on the perfect crystal, but not any shared ones behind its element's energy."]}}